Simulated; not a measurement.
{"formula": "Sr2ZnBi2", "space_group": "Ibam", "property": "optical response and colour of a metal", "method": {"name": "r²SCAN+rVV10", "program": "dft", "known_error": "In our tests on 21 metals, its reflectance near 633 nm missed the measured one by 4 percentage points in the median, but by 19 to 28 in copper, TiN and AuAl₂, and in an earlier test by 38 in VN."}, "notes": ["The spectrum is that of independent particles, without local fields or spin–orbit coupling. The free electrons' damping isn't calculated, but taken as 0.1 eV. The transitions between bands are smeared by 0.1 eV, and their lifetimes, which would smooth peaks and dips, are left out.", "A reflectance is a flat surface's at normal incidence, and the colour is that of its mirror reflection in daylight. They and ε are means over polarisations. The film is free-standing and has that mean ε, and the sunlight is AM1.5G. The sphere is far smaller than the wavelength, and a value for a range is a mean over photon energy."], "caution": "Some of these results are doubtful; see the notes after them.", "structure": {"cell": {"a": 7, "b": 13.772, "c": 6.87}, "sites": [["Sr", "8j", 0.2066, 0.3654, 0], ["Zn", "4a", 0, 0, 0.25], ["Bi", "8j", 0.2179, 0.1184, 0]], "relaxed_in": "r²SCAN+rVV10", "starting_structure": "a guess, made by putting other elements into another crystal's structure, and relaxing or resizing it with learned potentials"}, "values": {"unscreened_plasma_energy_of_free_electrons_eV": null, "polarisation_of_plasmon_and_onset": "none, as they are those of the mean ε", "lowest_plasmon_eV": null, "interband_onset_eV": null, "reflectance_percent": {"450 nm": 46, "550 nm": 43, "633 nm": 44, "650 nm": 43}, "permittivity_at_633_nm": {"ε1": 17, "ε2": 13}, "interband_ε2": {"0.5 eV": 0.28, "0.75 eV": 0.78, "1 eV": 1.4, "1.25 eV": 2.5, "1.5 eV": 5.2, "2 eV": 13, "3 eV": 16, "5 eV": 7.6}, "colour_CIELAB": {"L*": 72, "a*": 1, "b*": -3, "C*": 3}, "sunlight_absorbed_by_an_opaque_piece_percent": 59, "daylight_through_a_10_nm_film_percent": 28, "width_of_hyperbolic_range_eV": 0.0, "absorption_of_a_small_sphere_in_water_um2_per_um3": {"400 to 700 nm": 9.4, "700 to 1350 nm": 1.3}, "mean_interband_ε2_from_800_to_2500_nm": 2.0}, "ground_state": {"method": "r²SCAN+rVV10", "program": "dft", "energy_above_hull_meV_per_atom": 0, "magnetic_order": "none"}, "notes_on_the_results": {"notes": ["In this method it is a semimetal, whose few free carriers depend on how the Fermi level is smeared. Their plasma energy comes out about 0.4 eV (0.3 along a, 0.4 along b and 0.3 along c), which is too rough to count as a value, and the plasmon gets none either.", "Up to 8 eV, the mean ε₂ of the transitions between bands has a local peak of 17 at 2.8 eV. It is already over 1 at 0.3 eV, the lowest energy that is looked at, so no onset is given. But it falls under 1 higher up. Counting only energies below 5 eV, it stays there longest from 0.31 eV, and that stretch ends at 0.83 eV.", "At 633 nm, depending on the polarisation, it reflects 41% along a, 44% along b and 46% along c, a contrast of 5 points.", "The absorption of a small sphere of it in water has no strong, clear peak between 0.5 and 5 eV, but rises to 71 μm² per μm³ by 5 eV. The sphere's plasmon needs ε₁ near −3.5 and a small ε₂.", "From 3.60 eV to 4.33 eV, ε₁ is negative for one polarisation and positive for another, and that is the widest of several such stretches. But to count as hyperbolic it has to be larger in size than ε₂ in both, and no such range is 0.05 eV wide. Within that stretch it comes nearest at 3.81 eV, where ε is 1.0 + 12i along a, 0.24 + 11i along b and −1.1 + 13i along c.", "The remaining notes are on the crystal's structure and ground state.", "The ground state's bands, in r²SCAN+rVV10, touch or overlap only slightly, and that functional can close a real gap.", "Spin–orbit coupling takes the ground state's density of states at the Fermi level from 0.03 to 0.10 per eV per atom."]}, "run_times": {"this_property": ["r²SCAN+rVV10 single point with independent-particle optics (10 atoms, 200 k-points, 109 empty bands, k·p interpolation between the k-points): 51 min on 4 vCPUs (AMD EPYC)."]}}